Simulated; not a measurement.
{"series": "Core levels of the β-diketones, as free molecules", "what_changes": "the end groups", "about": "These values are gathered from the members' own records, and the series may have further members that aren't given here. A pair of members is compared in the methods that have both. The methods disagree on it if two put it in opposite orders, each by more than any stated margin, and it's otherwise too close to tell if one is within that margin. Signs are counted likewise. A percentage is null where the mean size is within the margin. Agreement between methods doesn't show that they're right.", "quantities": [{"quantity": "C 1s binding energy from the vacuum level, in eV", "methods_and_checks": ["Plane-wave PAW DFT in VASP 6.6.1, as the difference of total energies with and without a core hole, corrected on a surface for the hole's periodic images. Each functional takes the same structure, which r²SCAN+rVV10 in our DFT code relaxed, mostly from a learned potential's proposal. Each element's binding energies are tied to one measured line, so the functionals' agreement on their size shows little, and it's their changes between members that test them. The runs have a frozen core, and on our test molecules r²SCAN's 2p shifts of Al, Si, P and S were on average 6 to 7% larger than all-electron PySCF's, by up to 0.6 eV, and some metals' were off by as large a share or more. A small shift whose initial- and final-state parts nearly cancel can be off by a larger one. A member with unlike atoms of an element gives the sort that its note names. Unless the quantity names an element, that atom can be of another element from one member to the next, as the one that binds comes first. Outside metals each face has its own zero, its vacuum level, so a change of binding energy between faces includes that of their potentials, and spectra wouldn't show it as it stands. Members can differ in their site and coverage, and their own records have the known errors."], "members": [{"member": "Hacac", "note": "1s of C bonded to 3 H and C; only 1 of the 2 such atoms", "r²SCAN": 290.88, "HSE06": 290.94, "RPBE": 290.8, "PBEsol": 290.88}, {"member": "Htfac", "note": "1s of C bonded to 3 H and C", "r²SCAN": 291.72, "HSE06": 291.75, "RPBE": 291.6, "PBEsol": 291.69}, {"member": "Hhfac", "note": "1s of C bonded to O and 2 C; only 1 of the 2 such atoms", "r²SCAN": 294.47, "HSE06": 294.73, "RPBE": 294.11, "PBEsol": 294.36}, {"member": "Hthd", "note": "1s of C bonded to 3 H and C; only 3 of the 6 such atoms; the mean of 1 at 290.15 and 2 at 290.43 in r²SCAN", "r²SCAN": 290.34, "HSE06": 290.37, "RPBE": 290.28, "PBEsol": 290.36}], "agreement": {"margin": 0.1, "all methods": {"on_each_member's_sign": {"agree": 4, "disagree": 0}, "on_each_pair's_order": {"agree": 6, "disagree": 0}}, "HSE06 against r²SCAN": {"on_each_member's_sign": {"agree": 4, "disagree": 0}, "on_each_pair's_order": {"agree": 6, "disagree": 0}, "mean_difference": 0.095, "mean_absolute_difference_as_percent_of_the_mean_size": 0.0, "mean_absolute_difference_in_changes_between_members_as_percent_of_their_mean_size": 5.4}, "RPBE against r²SCAN": {"on_each_member's_sign": {"agree": 4, "disagree": 0}, "on_each_pair's_order": {"agree": 6, "disagree": 0}, "mean_difference": -0.155, "mean_absolute_difference_as_percent_of_the_mean_size": 0.1, "mean_absolute_difference_in_changes_between_members_as_percent_of_their_mean_size": 7.1}, "PBEsol against r²SCAN": {"on_each_member's_sign": {"agree": 4, "disagree": 0}, "on_each_pair's_order": {"agree": 6, "disagree": 0}, "mean_difference": -0.03, "mean_absolute_difference_as_percent_of_the_mean_size": 0.0, "mean_absolute_difference_in_changes_between_members_as_percent_of_their_mean_size": 3.2}}}, {"quantity": "O 1s binding energy from the vacuum level, in eV", "methods_and_checks": ["Plane-wave PAW DFT in VASP 6.6.1, as the difference of total energies with and without a core hole, corrected on a surface for the hole's periodic images. Each functional takes the same structure, which r²SCAN+rVV10 in our DFT code relaxed, mostly from a learned potential's proposal. Each element's binding energies are tied to one measured line, so the functionals' agreement on their size shows little, and it's their changes between members that test them. The runs have a frozen core, and on our test molecules r²SCAN's 2p shifts of Al, Si, P and S were on average 6 to 7% larger than all-electron PySCF's, by up to 0.6 eV, and some metals' were off by as large a share or more. A small shift whose initial- and final-state parts nearly cancel can be off by a larger one. A member with unlike atoms of an element gives the sort that its note names. Unless the quantity names an element, that atom can be of another element from one member to the next, as the one that binds comes first. Outside metals each face has its own zero, its vacuum level, so a change of binding energy between faces includes that of their potentials, and spectra wouldn't show it as it stands. Members can differ in their site and coverage, and their own records have the known errors."], "members": [{"member": "Hacac", "note": "1s of O bonded to C", "r²SCAN": 537.21, "HSE06": 537.19, "RPBE": 537.13, "PBEsol": 537.33}, {"member": "Htfac", "note": "1s of O bonded to H and C", "r²SCAN": 539.59, "HSE06": 539.58, "RPBE": 539.43, "PBEsol": 539.59}, {"member": "Hhfac", "note": "1s of O bonded to C", "r²SCAN": 538.9, "HSE06": 538.91, "RPBE": 538.7, "PBEsol": 538.94}, {"member": "Hthd", "note": "1s of O bonded to C", "r²SCAN": 536.96, "HSE06": 536.93, "RPBE": 536.85, "PBEsol": 537.08}], "agreement": {"margin": 0.1, "all methods": {"on_each_member's_sign": {"agree": 4, "disagree": 0}, "on_each_pair's_order": {"agree": 6, "disagree": 0}}, "HSE06 against r²SCAN": {"on_each_member's_sign": {"agree": 4, "disagree": 0}, "on_each_pair's_order": {"agree": 6, "disagree": 0}, "mean_difference": -0.0125, "mean_absolute_difference_as_percent_of_the_mean_size": 0.0, "mean_absolute_difference_in_changes_between_members_as_percent_of_their_mean_size": 1.4}, "RPBE against r²SCAN": {"on_each_member's_sign": {"agree": 4, "disagree": 0}, "on_each_pair's_order": {"agree": 6, "disagree": 0}, "mean_difference": -0.138, "mean_absolute_difference_as_percent_of_the_mean_size": 0.0, "mean_absolute_difference_in_changes_between_members_as_percent_of_their_mean_size": 4.3}, "PBEsol against r²SCAN": {"on_each_member's_sign": {"agree": 4, "disagree": 0}, "on_each_pair's_order": {"agree": 6, "disagree": 0}, "mean_difference": 0.07, "mean_absolute_difference_as_percent_of_the_mean_size": 0.0, "mean_absolute_difference_in_changes_between_members_as_percent_of_their_mean_size": 4.6}}}, {"quantity": "F 1s binding energy from the vacuum level, in eV", "methods_and_checks": ["Plane-wave PAW DFT in VASP 6.6.1, as the difference of total energies with and without a core hole, corrected on a surface for the hole's periodic images. Each functional takes the same structure, which r²SCAN+rVV10 in our DFT code relaxed, mostly from a learned potential's proposal. Each element's binding energies are tied to one measured line, so the functionals' agreement on their size shows little, and it's their changes between members that test them. The runs have a frozen core, and on our test molecules r²SCAN's 2p shifts of Al, Si, P and S were on average 6 to 7% larger than all-electron PySCF's, by up to 0.6 eV, and some metals' were off by as large a share or more. A small shift whose initial- and final-state parts nearly cancel can be off by a larger one. A member with unlike atoms of an element gives the sort that its note names. Unless the quantity names an element, that atom can be of another element from one member to the next, as the one that binds comes first. Outside metals each face has its own zero, its vacuum level, so a change of binding energy between faces includes that of their potentials, and spectra wouldn't show it as it stands. Members can differ in their site and coverage, and their own records have the known errors."], "members": [{"member": "Htfac", "note": "1s of F bonded to C", "r²SCAN": 693.93, "HSE06": 693.98, "RPBE": 693.73, "PBEsol": 693.92}, {"member": "Hhfac", "note": "1s of F bonded to C; only 3 of the 6 such atoms", "r²SCAN": 694.52, "HSE06": 694.55, "RPBE": 694.3, "PBEsol": 694.49}], "agreement": {"margin": 0.1, "all methods": {"on_each_member's_sign": {"agree": 2, "disagree": 0}, "on_each_pair's_order": {"agree": 1, "disagree": 0}}, "HSE06 against r²SCAN": {"on_each_member's_sign": {"agree": 2, "disagree": 0}, "on_each_pair's_order": {"agree": 1, "disagree": 0}, "mean_difference": 0.04, "mean_absolute_difference_as_percent_of_the_mean_size": 0.0, "mean_absolute_difference_in_changes_between_members_as_percent_of_their_mean_size": 3.4}, "RPBE against r²SCAN": {"on_each_member's_sign": {"agree": 2, "disagree": 0}, "on_each_pair's_order": {"agree": 1, "disagree": 0}, "mean_difference": -0.21, "mean_absolute_difference_as_percent_of_the_mean_size": 0.0, "mean_absolute_difference_in_changes_between_members_as_percent_of_their_mean_size": 3.4}, "PBEsol against r²SCAN": {"on_each_member's_sign": {"agree": 2, "disagree": 0}, "on_each_pair's_order": {"agree": 1, "disagree": 0}, "mean_difference": -0.02, "mean_absolute_difference_as_percent_of_the_mean_size": 0.0, "mean_absolute_difference_in_changes_between_members_as_percent_of_their_mean_size": 3.4}}}]}